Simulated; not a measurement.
{"formula": "CdC4O4·2H2O", "space_group": "P2_1/c", "property": "effective masses", "method": {"name": "r²SCAN+rVV10 without spin–orbit coupling or phonons, as the bare bands' conductivity masses, averaged over each edge's carriers at 300 K", "program": "The DFT code and BoltzTraP2 26.3.1", "known_error": "In our tests against HSE06 with spin–orbit coupling, r²SCAN's mean masses were 8% off for the electrons of 12 semiconductors and 13% off for the holes of nine, which were mostly too light."}, "notes": ["A carrier's mass is the harmonic mean over directions.", "The distance to the next band is the least at one k-point, among the states within 0.1 eV of the edge.", "A density-of-states mass gives the effective density of states at 300 K, and can lie under the conductivity mass where a band isn't parabolic.", "Coordinates of k are in the reciprocal axes of the conventional cell.", "The remaining notes are on the crystal's structure and ground state.", "The gap in r²SCAN+rVV10 is typically 20 to 30% too narrow, by our tests."], "caution": "Some of these results are doubtful; see the notes after them.", "values": {"electron_mass_mₑ": 0.96, "electron_masses_by_direction_mₑ": {"along b": 0.72, "at 8° from c": 0.98, "at 8° from the normal to the bc plane": 1.4}, "electron_density_of_states_mass_mₑ": 0.85, "effective_density_of_conduction_states_at_300_K_per_cm3": 2e+19, "conduction_bottom_at": "Γ", "distance_to_the_next_conduction_band_eV": 0.14, "hole_mass_mₑ": 2.8, "hole_masses_by_direction_mₑ": {"at 5° from a": 1.7, "along b": 2.5, "at 5° from the normal to the ab plane": 14}, "hole_density_of_states_mass_mₑ": 5.6, "effective_density_of_valence_states_at_300_K_per_cm3": 3.3e+20, "valence_top_at": "near k = (0.11, 0, 0.11)", "distance_to_the_next_valence_band_eV": 0.0}, "structure": {"cell": {"a": 8.256, "b": 11.976, "c": 6.132, "beta": 104.84}, "sites": [["Cd", "4e", 0.23, 0.1308, 0.1912], ["H", "4e", 0.0456, 0.5572, 0.7717], ["H", "4e", 0.2378, 0.5953, 0.8245], ["H", "4e", 0.257, 0.14, 0.6638], ["H", "4e", 0.4289, 0.1893, 0.623], ["C", "4e", 0.1591, 0.6561, 0.3364], ["C", "4e", 0.2263, 0.5446, 0.3172], ["C", "4e", 0.3192, 0.704, 0.3225], ["C", "4e", 0.3847, 0.5921, 0.2996], ["O", "4e", 0.0275, 0.6996, 0.3618], ["O", "4e", 0.1619, 0.5316, 0.8247], ["O", "4e", 0.1731, 0.055, 0.8202], ["O", "4e", 0.3027, 0.1958, 0.5744], ["O", "4e", 0.3756, 0.6987, 0.831], ["O", "4e", 0.4822, 0.0515, 0.2256]], "relaxed_in": "r²SCAN+rVV10", "starting_structure": "a measured one from the Crystallography Open Database"}, "ground_state": {"method": "r²SCAN+rVV10", "program": "dft", "energy_above_hull_meV_per_atom": 207, "magnetic_order": "none"}, "notes_on_the_results": {"notes": ["HSE06 puts the valence top at Γ, so the holes' masses may differ from these."]}, "run_times": {"this_property": ["r²SCAN+rVV10 single point with band energies, 6 runs (60 atoms, 20 k-points): from 15 s (bands at 1 k-point) to 4.0 min (bands at 320 k-points) on 16 vCPUs (Intel Xeon), summing to 8.3 min.", "BoltzTraP2, band interpolation and Boltzmann transport (60 atoms, 12 bands, 519 irreducible k-points): 7 s on 4 vCPUs (Intel Xeon).", "Together these used 2.2 vCPU-hours."]}}